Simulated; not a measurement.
{"film": "amorphous SiO₂ of ordinary density, built by bond switching", "guest": "Ta", "charge": "0", "method": "Plane-wave PAW DFT in our DFT code, at Γ, in fixed periodic cells with one added atom of the guest. Many starts were proposed by a learned potential, and r²SCAN found every structure here, with a cutoff of 330 eV, coarse grids and a held total spin. Energies are single points at those structures, with a free spin and the program's search for lower electronic states, in r²SCAN, r²SCAN+rVV10 and PBEsol at 570 eV, and in HSE06 and DD-PBE0 at 510 eV. (The cutoffs are smooth, and the program's warnings quote their upper ends, 10% higher.) Another method may prefer another site, spin or path than r²SCAN's. DD-PBE0 is PBE0 with 1/ε∞ of exact exchange, here 0.47. A full shell with a wide gap was tested for a magnetic state only in r²SCAN. There is no spin–orbit coupling, and no thermal or zero-point term. A cell's highest filled and lowest empty Kohn–Sham levels are given where they lie at the guest, shifted for its images, which can put them outside the gap.", "cells": "The film is modelled by 5 periodic cells, with no surface, which were chosen from 12 for a low energy and a wide gap. Each was built from chosen groups, with no dangling bond, by Wooten, Winer and Weaire's bond switching on our own rough springs, at a chosen 2.2 g/cm³, so its chemistry is assumed, and a deposited film has more defects. The learned potential PET-MAD-S 1.6 then relaxed each, with or without a brief anneal, and kept whichever of 50 or more local disturbances lowered it, and r²SCAN+rVV10 relaxed it to zero stress. This record uses 2 of them.", "check_against_measurements": "This film and charge haven't been checked. In the method's main check, which it missed, singly charged ions' barriers in SiO₂ and As₂Se₃ were about a quarter too low. Six looser comparisons were from 56% too low to 31% too high, and four disputed or doubtful measurements were missed by factors of 2 to 9.", "known_errors": "Cells' barriers scatter by a median 21% of their mean. A missed chain leaves a barrier too high, and a missed site too low. Searched twice as hard from another seed, 11 barriers under 2.8 eV moved by a mean of 7% (37% at worst). Higher ones are usually too high: 11 moved by a mean of 12% (39% at worst), mostly downwards. The RPA, at r²SCAN's structures, differed from 113 full shells' barriers by a mean of 4%, and VASP's r²SCAN from 14 barriers by 1%. In cells four times as large, 9 barriers at charge +1 moved by a mean of 1.4%, and 3 other saddles weren't found again. Real films have rarer and deeper traps, and other defects, than a few small cells do.", "film_alone": {"atoms_in_a_cell": {"Si": 36, "O": 72}, "density_g_per_cm3": 2.27, "r²SCAN_permittivity_at_Γ_as_a_median_of_three_cells": {"static": 3.81, "optical": 2.13}, "gap_at_Γ_eV": {"r²SCAN": 6.45, "r²SCAN+rVV10": 6.32, "PBEsol": 5.72, "HSE06": 7.55, "DD-PBE0": 10.63}}, "definitions": "A cell's barrier is the highest top on the lowest chain of hops found that takes the guest from its lowest site to a site at least 10 Å away, and counts from the lowest site. The search, in r²SCAN, pulled the guest from the low sites in many directions, ran elastic bands between some of them, converged the saddles that mattered, and relaxed to both sides of each. The other methods were run only at the first site and r²SCAN's one or two highest tops, so they can miss their own highest. It's that atom's own barrier, with no field and no other defect. The charge is the whole cell's, and the barrier has no correction for its images. The film's strain energy is that of its atoms as they stand, with the guest taken away, over the untouched film. Its lasting change compares the last site with the first, each emptied and relaxed. Two of the film's atoms count as bonded up to 0.33 Å over their covalent radii's sum, unless both are Si, Ge, B or P and they share two or more N, O or C neighbours. A bond is listed as broken or made only if their distance also changes by over 0.5 Å, and a metal's contacts with metals, Si or Ge aren't listed.", "mean_barrier_eV": {"r²SCAN": 2.98, "r²SCAN+rVV10": 2.98, "PBEsol": 2.9, "HSE06": 2.97, "DD-PBE0": 3.18}, "methods_spread_percent_of_r²SCAN's": 9, "methods_agree_on_the_cells'_order": true, "rates": {"about": "log₁₀ of the rate a second of such a move, from each method's mean barrier, with an assumed prefactor of 10¹³ a second, no field, and the film and the charge unchanged. An error of 0.2 eV is 1.5 powers of ten at 400 °C.", "100 °C": {"r²SCAN": -27.2, "r²SCAN+rVV10": -27.2, "PBEsol": -26.2, "HSE06": -27.1, "DD-PBE0": -29.9, "r²SCAN's_slowest_and_fastest_cells": [-29.8, -24.7]}, "400 °C": {"r²SCAN": -9.3, "r²SCAN+rVV10": -9.3, "PBEsol": -8.7, "HSE06": -9.2, "DD-PBE0": -10.8, "r²SCAN's_slowest_and_fastest_cells": [-10.7, -7.9]}}, "by_cell": {"cell 1": {"search": "8 paths that a learned potential proposed, 771 pulls (244 of them drawing together atoms of the film that had lost a bond) and 29 bands met 397 sites and 76 converged saddles, in 32,068 force calls, of which the last 3,880 gained little or nothing.", "barrier_eV": {"r²SCAN": 2.79, "r²SCAN+rVV10": 2.79, "PBEsol": 2.73, "HSE06": 2.8, "DD-PBE0": 2.99, "r²SCAN in VASP 6.6.1": 2.88}, "r²SCAN": {"lowest_site": {"film's_bonds_changed": {"broken": {"Si–O": 3}}, "neighbours_Å": "O 1.88, O 1.90, O 1.91, O 2.10, Si 2.49", "guest's_Bader_charge_e": 2.27, "cell's_moment_μB": 1.0, "guest's_Hirshfeld_moment_μB": 0.23, "highest_filled_level": {"over_the_film's_valence_edge_eV": 3.79, "share_on_the_guest": 0.17}, "lowest_empty_level": {"over_the_film's_valence_edge_eV": 5.24, "share_on_the_guest": 0.29}, "film's_strain_energy_eV": 14.77, "atoms_within_3.6_Å_of_the_guest_xyz": "O 0.06 -1.12 1.50; O 1.15 1.37 0.64; O -1.80 0.52 -0.36; O 0.57 0.44 -1.97; Si 0.88 -1.41 -1.85; Si -0.20 -0.98 3.09; Si -2.89 1.54 0.29; Si 2.51 1.84 1.36; Si 1.17 1.64 -2.88"}, "highest_top": {"distance_from_the_lowest_site_Å": 8.7, "film's_bonds_changed_since_then": {"broken": {"Si–O": 1}, "made": {"Si–O": 3}}, "neighbours_Å": "O 1.85, O 2.25, Si 2.61", "guest's_Bader_charge_e": 1.14, "cell's_moment_μB": 1.0, "guest's_Hirshfeld_moment_μB": 0.86, "highest_filled_level": {"over_the_film's_valence_edge_eV": 3.89, "share_on_the_guest": 0.66}, "lowest_empty_level": {"over_the_film's_valence_edge_eV": 5.43, "share_on_the_guest": 0.64}, "film's_strain_energy_eV": 6.57, "atoms_within_3.6_Å_of_the_guest_xyz": "O 1.27 -0.01 -1.34; O -0.14 2.17 0.55; Si -0.50 -2.11 -1.45; Si 0.48 1.09 -2.38; O 1.09 2.51 -1.80; O -1.12 1.40 -2.74; Si 0.20 3.28 -0.71; O -1.32 1.48 2.74; O 0.76 -3.15 -1.17; Si -0.90 2.77 1.91; O -0.46 -1.72 -3.08"}, "hops": [{"top_eV": 2.59, "neighbours_at_the_top_Å": "O 1.85, O 1.93, O 1.93, Si 2.44, O 2.50", "next_site_eV": 0.7, "neighbours_there_Å": "O 1.72, O 1.94, O 2.33, Si 2.50", "guest_moves_Å": 2.1, "film's_largest_move_Å": 3.1, "lesser_sites_passed": 4}, {"top_eV": 2.62, "neighbours_at_the_top_Å": "O 1.70, O 2.22, O 2.25, Si 2.41", "next_site_eV": 0.16, "neighbours_there_Å": "O 1.90, O 1.90, O 2.52, Si 2.53, Si 2.54", "guest_moves_Å": 2.2, "film's_largest_move_Å": 2.3, "lesser_sites_passed": 1}, {"top_eV": 2.73, "neighbours_at_the_top_Å": "O 1.86, O 2.38, O 2.38, Si 2.42, O 2.48, Si 2.62", "next_site_eV": 0.58, "neighbours_there_Å": "O 1.86, O 1.89, O 1.90, Si 2.63, Si 2.70", "guest_moves_Å": 2.4, "film's_largest_move_Å": 2.1, "lesser_sites_passed": 3}, {"top_eV": 2.71, "neighbours_at_the_top_Å": "O 1.84, Si 2.52, O 2.62, Si 3.20", "next_site_eV": 0.84, "neighbours_there_Å": "O 1.88, O 1.92, Si 2.49, Si 2.73", "guest_moves_Å": 6.1, "film's_largest_move_Å": 2.2, "lesser_sites_passed": 12}, {"top_eV": 2.79, "neighbours_at_the_top_Å": "O 1.85, O 2.25, Si 2.61", "next_site_eV": 0.96, "neighbours_there_Å": "O 1.70, O 2.24, Si 2.54, Si 2.62", "guest_moves_Å": 2.8, "film's_largest_move_Å": 3.0, "lesser_sites_passed": 3}, {"top_eV": 2.55, "neighbours_at_the_top_Å": "O 1.86, Si 2.52", "next_site_eV": 2.34, "neighbours_there_Å": "O 1.83, O 2.29, O 2.45, Si 2.59", "guest_moves_Å": 2.1, "film's_largest_move_Å": 1.9, "lesser_sites_passed": 1}], "film's_bonds_changed_at_the_end": {"broken": {"Si–O": 1}, "made": {"Si–O": 3}}, "lasting_change_in_the_film_eV": 0.12}}, "cell 2": {"search": "10 paths that a learned potential proposed, 1202 pulls (474 of them drawing together atoms of the film that had lost a bond) and 36 bands met 461 sites and 115 converged saddles, in 43,549 force calls, of which the last 5,221 gained little or nothing.", "barrier_eV": {"r²SCAN": 3.17, "r²SCAN+rVV10": 3.16, "PBEsol": 3.07, "HSE06": 3.14, "DD-PBE0": 3.37}, "r²SCAN": {"lowest_site": {"film's_bonds_changed": {"broken": {"Si–O": 4}, "made": {"Si–Si": 1, "Si–O": 1}}, "neighbours_Å": "O 1.88, O 1.91, O 1.92, Si 2.61", "cell's_moment_μB": 1.0, "guest's_Hirshfeld_moment_μB": 0.78, "highest_filled_level": {"over_the_film's_valence_edge_eV": 3.31, "share_on_the_guest": 0.6}, "lowest_empty_level": {"over_the_film's_valence_edge_eV": 5.21, "share_on_the_guest": 0.57}, "film's_strain_energy_eV": 13.2, "atoms_within_3.6_Å_of_the_guest_xyz": "O -0.59 -1.35 -1.16; O -0.71 1.69 -0.54; O 0.85 -1.15 1.27; Si 2.25 1.33 0.02; Si 1.96 -2.32 0.98; Si -1.27 2.91 0.37; O -1.04 2.39 1.89; Si -1.67 -2.34 -1.84; O 1.90 2.72 0.85; O 1.67 -3.00 -0.46; O -0.33 0.46 -3.46"}, "highest_top": {"distance_from_the_lowest_site_Å": 5.6, "film's_bonds_changed_since_then": {"broken": {"Si–Si": 1, "Si–O": 3}, "made": {"Si–O": 4}}, "neighbours_Å": "O 1.94, O 2.10, Si 2.36, O 2.37, O 2.49", "guest's_Bader_charge_e": 1.48, "cell's_moment_μB": 1.0, "guest's_Hirshfeld_moment_μB": 0.59, "highest_filled_level": {"over_the_film's_valence_edge_eV": 4.61, "share_on_the_guest": 0.64}, "lowest_empty_level": {"over_the_film's_valence_edge_eV": 5.93, "share_on_the_guest": 0.39}, "film's_strain_energy_eV": 9.41, "atoms_within_3.6_Å_of_the_guest_xyz": "O 0.99 -0.83 -1.45; O 0.85 1.33 1.39; Si 0.92 -0.83 2.00; O -0.91 1.34 -1.73; O -2.39 -0.27 -0.68; Si -2.25 0.49 -2.14; O -0.55 3.19 0.28; Si -0.63 2.91 -1.31; Si 0.71 2.92 1.32; Si 2.33 -1.60 -1.87"}, "hops": [{"top_eV": 2.0, "neighbours_at_the_top_Å": "O 1.78, O 1.91, Si 2.61, Si 2.69", "next_site_eV": 0.76, "neighbours_there_Å": "O 1.90, O 1.91, Si 2.57, Si 2.60, O 2.75", "guest_moves_Å": 1.0, "film's_largest_move_Å": 1.7, "lesser_sites_passed": 4}, {"top_eV": 2.76, "neighbours_at_the_top_Å": "O 1.89, O 2.02, O 2.23, O 2.49, Si 2.60", "next_site_eV": 1.21, "neighbours_there_Å": "O 1.94, O 1.97, O 1.98, O 2.05, O 2.26, Si 2.50", "guest_moves_Å": 2.0, "film's_largest_move_Å": 2.4, "lesser_sites_passed": 3}, {"top_eV": 2.77, "top_is": "the highest point of a pull or a band, as no saddle converged", "neighbours_at_the_top_Å": "O 1.90, O 1.93, O 2.07", "next_site_eV": 1.32, "neighbours_there_Å": "O 1.88, O 1.90, O 1.90, Si 2.63", "guest_moves_Å": 3.0, "film's_largest_move_Å": 2.7, "lesser_sites_passed": 3}, {"top_eV": 3.17, "neighbours_at_the_top_Å": "O 1.94, O 2.10, Si 2.36, O 2.37, O 2.49", "next_site_eV": 0.54, "neighbours_there_Å": "O 1.88, O 1.92, O 1.95, O 2.10, Si 2.50, O 2.94", "guest_moves_Å": 2.3, "film's_largest_move_Å": 2.2, "lesser_sites_passed": 7}, {"top_eV": 2.32, "neighbours_at_the_top_Å": "O 1.89, O 2.02, O 2.06, O 2.12, Si 2.42, O 2.43", "next_site_eV": 1.0, "neighbours_there_Å": "O 1.88, O 1.90, O 1.90, Si 2.54", "guest_moves_Å": 1.1, "film's_largest_move_Å": 2.9, "lesser_sites_passed": 1}, {"top_eV": 3.13, "neighbours_at_the_top_Å": "O 1.92, O 1.92, O 2.17, O 2.75, Si 2.95", "next_site_eV": 2.43, "neighbours_there_Å": "O 1.89, O 1.91, O 1.95, Si 2.49, O 2.68, O 2.85", "guest_moves_Å": 2.6, "film's_largest_move_Å": 1.4, "lesser_sites_passed": 3}], "film's_bonds_changed_at_the_end": {"broken": {"Si–Si": 1, "Si–O": 4}, "made": {"Si–O": 4}}, "lasting_change_in_the_film_eV": -6.31}}}, "run_times": ["further relaxations at one charge, in r²SCAN at the searches' cutoff, in our DFT code, 2 runs (109 atoms): 155 to 190 s each on one H100.", "a stretch of the search for hops, in r²SCAN at the searches' cutoff, in our DFT code, 8 runs (109 atoms): 696 to 4,232 s each on one H100.", "searches for saddles and their ends with a learned potential, and not DFT, 4 runs (109 atoms): 262 to 742 s each on one shared H100.", "saddles from proposed paths, in r²SCAN at the searches' cutoff, in our DFT code, 2 runs (109 atoms): 494 to 627 s each on one H100.", "single points in r²SCAN, with the search for lower states, in our DFT code, 8 runs (108 to 109 atoms): 46 to 922 s each on 8 vCPUs (AMD EPYC, AMD EPYC 9755).", "single points in r²SCAN, then r²SCAN+rVV10, then PBEsol, with the search for lower states, in our DFT code, 6 runs (109 atoms): 213 to 407 s each on 8 vCPUs (AMD EPYC 9755).", "single points in HSE06, then DD-PBE0, with the search for lower states, in our DFT code, 6 runs (109 atoms): 33 to 53 s each on one H100.", "relaxations of the film with the guest taken out, in r²SCAN at the searches' cutoff, in our DFT code, 2 runs (108 atoms): 219 to 272 s each on 4 vCPUs (AMD EPYC, AMD EPYC 9755).", "bands that could complete a lower chain, in r²SCAN at the searches' cutoff, in our DFT code, 2 runs (109 atoms): 103 to 204 s each on one H100."]}